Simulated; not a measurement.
{"formula": "Cs5PtAu2", "space_group": "Pbam", "property": "Mössbauer parameters", "of": {"nucleus": "197Au"}, "method": {"name": "r²SCAN", "program": "dft", "known_error": "Those of linear gold(I) were 11 to 38% too small, and those of square-planar gold(III) up to 1.9 mm/s off, most of all where the measured one is near zero."}, "notes": ["Spin–orbit coupling is left out, which can move the gradients at and beside Pt and Au. In our tests it moved some heavy elements' by next to nothing, and Bi's in Bi₂Se₃ by over half.", "The line was fitted to shifts from −1.47 to +2.45 mm/s, so one outside that range may be further off."], "values": {"sites": {"Au": {"isomer_shift_mm_per_s": null, "quadrupole_splitting_mm_per_s": 0.22, "Vzz_1e21_V_per_m2": 1.96, "asymmetry": 0.53, "Vzz_axis": "at 55° to its shortest bond (to Cs)"}}}, "structure": {"cell": {"a": 9.142, "b": 14.753, "c": 5.383}, "sites": [["Cs", "2a", 0, 0, 0], ["Cs", "4g", 0.1573, 0.2977, 0], ["Cs", "4h", 0.1742, 0.583, 0.5], ["Pt", "2c", 0, 0.5, 0], ["Au", "4h", 0.0579, 0.8327, 0.5]], "relaxed_in": "r²SCAN", "starting_structure": "a calculated one from the Alexandria database"}, "ground_state": {"method": "r²SCAN", "program": "dft", "energy_above_hull_meV_per_atom": null, "magnetic_order": "none"}, "notes_on_the_results": {"notes": ["The parameters are for atoms at rest. Velocities are for the γ ray of 77.3 keV. The splitting has the sign of eQVzz, for the ground level's tabulated quadrupole moment Q of +547 mb (Stone, IAEA, INDC(NDS)-0833, 2021).", "At Au the isomer shift comes out as +7.83 mm/s.", "At Au, a coarser mesh of k-points changes the quadrupole splitting by 0.03 mm/s.", "By Löwdin's projections in the DFT code, Au's d orbitals hold 9.82 electrons, and dxy + dx²−y² − (dxz + dyz)/2 − dz² is 0.00, with z along the axis of Vzz. These counts move charge from anions to cations, so they compare only between sites with like neighbours, and to about 0.03 electron. A positive imbalance makes Vzz more positive, but uneven p orbitals, which aren't counted, often outweigh it.", "The isomer shift is against a source in Pt, from the density at the nucleus by a straight line that is fitted to the measured shifts of 12 sites. It misses those by nearly a fifth of their range, so the shift isn't given as a value.", "The remaining notes are on the crystal's structure and ground state.", "We don't give the energy above the hull, which is in doubt."]}, "run_times": {"this_property": ["r²SCAN single point with electric field gradients (16 atoms, 270 k-points): 4.1 min on 4 vCPUs (Intel Xeon).", "r²SCAN single point with electric field gradients on a coarser k-mesh as a check (16 atoms, 120 k-points): 1.9 min on 4 vCPUs (Intel Xeon).", "r²SCAN single point (16 atoms, 120 k-points): 43 s on 16 vCPUs (Intel Xeon).", "Together these used 36 vCPU-minutes."]}}